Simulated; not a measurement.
{"formula": "BaZn2Si2O7", "space_group": "Cmcm", "property": "electronic permittivity and Born charges", "method": {"name": "HSE06 perturbation theory, with the ions held, on the structure from r²SCAN", "program": "dft", "known_error": "In our tests of HSE06 on 19 crystals without moments, the electronic permittivity was typically 2% from the measured one, and at worst 35% too low."}, "notes": ["The indices and the reflectance, at normal incidence, hold well below the gap and above the vibrations, and the polarisability is by Clausius and Mossotti's relation. A single permittivity is a mean over directions, and the single index and the reflectance follow from the mean electronic permittivity. The principal indices are listed lowest first, and the birefringence is their spread.", "Tensors have x along a and y in the plane of a and b, and a Born tensor is that of the atom at its site's listed position, with a row for each direction of the field. An element's sites are numbered in the structure's order.", "The structure's stability wasn't tested in HSE06.", "The remaining notes are on the crystal's structure and ground state.", "The gap in r²SCAN is typically 20 to 30% too narrow, by our tests."], "values": {"electronic_permittivity": 2.76, "refractive_index": 1.66, "principal_refractive_indices": [1.64, 1.661, 1.685], "birefringence": 0.045, "reflectance_below_the_gap": 0.062, "electronic_polarisability_Å3_per_formula_unit": 14.9, "electronic_permittivity_tensor": [[2.76, 0, 0], [0, 2.69, 0], [0, 0, 2.84]], "born_charges_e": [{"site": "Ba", "mean": 2.69, "tensor": [[2.78, 0, 0], [0, 2.25, 0], [0, 0, 3.04]]}, {"site": "Zn", "mean": 2.1, "tensor": [[1.99, 0, 0], [0, 2.19, -0.07], [0, 0.1, 2.11]]}, {"site": "Si", "mean": 3.03, "tensor": [[3.15, 0.02, 0], [0.11, 2.88, 0], [0, 0, 3.06]]}, {"site": "O1", "mean": -1.94, "tensor": [[-2.92, 0, 0], [0, -1.66, 0], [0, 0, -1.25]]}, {"site": "O2", "mean": -1.84, "tensor": [[-1.82, -0.54, 0], [-0.51, -1.79, 0], [0, 0, -1.9]]}, {"site": "O3", "mean": -1.83, "tensor": [[-1.62, -0.35, -0.03], [-0.33, -1.79, 0.37], [-0.1, 0.37, -2.09]]}]}, "structure": {"cell": {"a": 12.96, "b": 7.838, "c": 6.625}, "sites": [["Ba", "4c", 0, 0.2335, 0.25], ["Zn", "8e", 0.2747, 0, 0], ["Si", "8g", 0.1187, 0.7962, 0.25], ["O", "4c", 0, 0.881, 0.25], ["O", "8g", 0.1929, 0.9663, 0.25], ["O", "16h", 0.1317, 0.3104, 0.5445]], "relaxed_in": "r²SCAN", "starting_structure": "a calculated one from the Materials Project"}, "ground_state": {"method": "r²SCAN", "program": "dft", "energy_above_hull_meV_per_atom": 0, "magnetic_order": "none"}, "notes_on_the_results": {"notes": ["The remaining notes are on the crystal's structure and ground state.", "The crystal's relaxation began in space group Cmc2_1 with 24 atoms in the primitive cell, and ended within 0.03 Å of the higher symmetry of space group Cmcm."]}, "run_times": {"this_property": ["HSE06 single point (24 atoms, 8 k-points): 10 s on 16 vCPUs (AMD EPYC).", "HSE06 DFPT permittivity and Born charges with their ground state (24 atoms, 8 k-points): 4.4 min on 16 vCPUs (AMD EPYC).", "Together these used 73 vCPU-minutes."]}}